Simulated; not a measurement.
{"film": "amorphous In–Zn oxide (In:Zn = 1:2)", "defect": "one added H", "method": "Plane-wave PAW DFT in VASP 6.6.1, with the potentials In_d, Ga_d_GW, Zn, O and H, at 450 eV, in a periodic amorphous cell of about 72 metal atoms, made self-consistent at the one k-point (¼, ¼, ¼). Each run begins with a rough one in PBEsol, which in a charged cell gives a BRMIX warning, as it starts from neutral atoms. Every run is a single point at a structure that r²SCAN relaxed in our DFT code, in a cell that a learned potential had quenched. A defect's structure is a minimum from a search about one site. It needn't be the lowest there, nor its charge the stable one. The cell has one defect for about 100 O, and a uniform background cancels any charge. Its O are matched to the perfect film's by the least movement, which also names any vacant site, and a distance from the defect is from the nearest of that site and its H. r²SCAN and LAK are meta-GGAs, and HSE06 is a screened hybrid. A quadrupole coupling, as NMR sees it, is C_Q = eQV_zz/h, where V_zz is the largest principal value in size of the electric field gradient at the nucleus, with the atoms at rest and no spin. η is that tensor's asymmetry, from 0 to 1, and near 1 the sign of C_Q means little. Q is 2.85783 for ²H, −25.58 for ¹⁷O, 772 for ¹¹⁵In, 107 for ⁷¹Ga and 122 for ⁶⁷Zn, in mb (Pyykkö, Mol. Phys. 116, 1328, 2018), the last good to 8%. The cores are frozen, so their polarisation is left out. The atoms described are any H, any hydroxyl's O, the nearest metal to any H on metal and, where electrons are trapped, the nearby metal or pair of metals whose spheres gain most s electrons in r²SCAN. Beside an H, those must also match the metals that hold the electrons in our DFT code. If that leaves no O or no metal, the most changed one is added, which is that within 4 Å whose 1s level the defect moves most, up or down. In, Ga and Zn count as bonded to O within 2.65, 2.35 and 2.5 Å, and to H within 2.45, 2.2 and 2.25, and H to O within 1.3.", "film's_making": "The film is modelled by 7 cubic, periodic and stoichiometric cells of 156 atoms, with no surface and no hydrogen of their own. A learned potential cooled each from a melt, at 10 K/ps from 1,900 to 700 K, at no pressure. 1 more of this film's cells was dropped for beginning to crystallise. r²SCAN relaxed the cells to zero pressure, though a cube keeps a shear stress of about 1 GPa, and aged them: it put a vacancy (neutral, and +2) or a proton at each O, or a hydride beside each metal atom, relaxed, undid that and relaxed again, and kept any form that was over 0.04 eV lower with no O–O or metal–metal bond. A wider search can still find lower ones. A sputtered or ALD film isn't made so, and its structure may differ.", "known_errors": "Against PySCF's r²SCAN with all electrons in 11 small molecules, the gradients at In, Ga and Zn were on average 10 to 12% too small with the usual potentials, and 2 to 4% with semicore ones, which free the next s and p shells. With either they were about 4% too small at O, and 3% too large at H. In four cells of amorphous InGaZnO₄, semicore potentials raised In's by 10%, Ga's by 9% and Zn's by 4%. No value here is corrected for that. In five defects' cells with the usual potentials, a cutoff of 600 eV or four k-points moved an element's in r²SCAN by under 1% on average. No larger cell was tried, and no second code has repeated a film.", "lab_check": "Against seven measured couplings of Zn, Ga and O in crystalline oxides and hydroxides, r²SCAN's median miss was 20%, which misses our bar of 15%, LAK's 20% and HSE06's 18%. r²SCAN's were 20 to 26% too small at three Ga, 43% at the one Zn, and up to 17% too large at three O. With semicore potentials, which we tried afterwards, its median miss was 18%. We found none at In or H, or in a film.", "series": "Quadrupole couplings: added H atoms in amorphous In–Zn oxide (In:Zn = 1:2)", "cell": {"name": "cell 4, site 88", "atoms_with_no_defect": "In24 Zn48 O84", "side_Å": 12.48, "film's_density_g/cm³": 6.17}, "charge": "−1", "hydrogen_is": "H on metal", "atoms_within_4_Å_of_the_defect_or_described_below,_by_their_numbers_in_this_cell,_xyz_in_Å": "H 156: 0.00 0.00 0.00; In 3: 0.21 1.44 1.25; In 6: -1.32 0.80 -1.33; O 113: -1.12 0.08 2.29; O 132: 0.54 0.98 -2.46; O 110: 2.08 1.79 0.21; O 128: -1.24 -1.10 -2.22; O 88: -1.24 2.52 0.05; Zn 61: 0.83 -1.04 -2.48; In 15: 0.22 -1.45 2.45; Zn 42: -1.27 -2.64 -1.06; O 80: 2.15 -1.76 1.46; O 119: -3.12 0.56 -0.24; O 114: 2.73 -0.80 -1.44; O 93: 1.45 0.29 2.93; Zn 39: 2.85 0.39 1.59; O 86: -1.33 -2.90 0.88; Zn 35: -2.87 0.08 1.68; O 108: 0.68 -2.84 -1.60; In 10: 2.59 1.24 -1.91; In 2: 2.33 -2.67 -0.38", "about_this_form": ["This form came from a search for H on metal, which usually isn't the lowest at this charge: in r²SCAN a hydroxyl beside a metal–metal bond is often lower."], "nuclei": [{"nucleus": "²H of atom 156", "is": "an H on metal", "neighbours_(and_how_many_O_each_metal_has)": "In at 1.92 Å (5 O), In at 2.04 Å (5 O); nearest O at 2.55 and 2.70 Å", "C_Q_MHz": {"r²SCAN": -0.028, "LAK": -0.03, "HSE06": -0.03}, "η": {"r²SCAN": 0.95, "LAK": 0.96, "HSE06": 0.92}}, {"nucleus": "¹⁷O of atom 113", "is": "the most changed O within 4 Å", "neighbours_(and_how_many_O_each_metal_has)": "Zn at 1.86 Å (4 O), In at 2.04 Å (6 O), In at 2.17 Å (5 O)", "from_the_defect_Å": 2.55, "in_the_perfect_film": "Zn at 1.93 Å (4 O), In at 2.08 Å (6 O), In at 2.10 Å (5 O)", "moved_from_there_Å": 1.25, "in_the_perfect_film_in_r²SCAN": {"C_Q_MHz": 3.1, "η": 0.37}, "C_Q_MHz": {"r²SCAN": 4.34, "LAK": 4.05, "HSE06": 4.55}, "η": {"r²SCAN": 0.55, "LAK": 0.54, "HSE06": 0.57}}, {"nucleus": "¹¹⁵In of atom 3", "is": "the nearest metal to an H on metal", "neighbours": "O at 2.09, 2.17, 2.17, 2.17 and 2.39 Å; H at 1.92 Å; nearest metal Zn at 2.86 Å", "from_the_defect_Å": 1.92, "in_the_perfect_film": "O at 2.06, 2.09, 2.10, 2.10 and 2.29 Å; nearest metal Zn at 2.86 Å", "moved_from_there_Å": 0.21, "in_the_perfect_film_in_r²SCAN": {"C_Q_MHz": -74, "η": 0.73}, "C_Q_MHz": {"r²SCAN": -179, "LAK": -181, "HSE06": -188}, "η": {"r²SCAN": 0.92, "LAK": 0.9, "HSE06": 0.92}}], "other_atoms_within_4_Å": {"columns": "the atom (and its neighbours), its distance from the defect in Å, C_Q in MHz in the perfect film in r²SCAN, the same here in r²SCAN, LAK and HSE06, and η here in r²SCAN", "rows": ["In 6 (5 O and 1 H, was 5 O) 2.04 301 162 159 170 0.80", "O 132 (In2Zn2) 2.70 -2.48 -2.43 -2.25 -2.62 0.68", "O 110 (In2Zn2) 2.75 -3.27 -2.93 -2.74 -3.11 0.87", "O 128 (InZn3) 2.77 2.23 -2.07 -1.97 -2.09 0.84", "O 88 (In2Zn2, was In2Zn) 2.81 2.66 -1.12 -1.05 -1.17 0.22", "Zn 61 (5 O) 2.81 17.5 16.0 16.2 16.1 0.49", "In 15 (6 O) 2.85 -294 351 349 371 0.90", "Zn 42 (4 O) 3.11 20.3 20.5 20.9 20.8 0.83", "O 80 (In2Zn2) 3.14 3.20 3.62 3.41 3.81 0.27", "O 119 (InZn3) 3.18 1.82 1.86 1.69 1.97 0.37", "O 114 (In2Zn2) 3.19 4.92 4.91 4.55 5.15 0.12", "O 93 (In2Zn3) 3.29 -2.53 -2.87 -2.82 -2.96 0.82", "Zn 39 (5 O) 3.29 -31.8 -34.2 -34.8 -35.6 0.42", "O 86 (In3Zn) 3.31 2.40 2.16 2.00 2.28 0.85", "Zn 35 (4 O) 3.32 -18.3 -20.4 -20.7 -21.2 0.88", "O 108 (InZn3) 3.33 -2.20 2.18 2.08 -2.34 0.98", "In 10 (6 O) 3.45 -154 -147 -146 -154 0.65", "In 2 (5 O) 3.57 178 180 180 192 0.52"]}, "run_times": ["r²SCAN ground state, with core levels and field gradients, in VASP, 2 runs (156 to 157 atoms): 675 to 871 s each on 16 vCPUs (AMD EPYC).", "LAK ground state, with core levels and field gradients, in VASP (157 atoms): 593 s on 16 vCPUs (Intel Xeon).", "HSE06 ground state, with core levels and field gradients, in VASP (157 atoms): 1,694 s on 16 vCPUs (Intel Xeon)."]}